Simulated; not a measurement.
{"formula": "Ca2LaCuSe4", "space_group": "Cmcm", "property": "electric field gradients and quadrupole couplings", "method": {"name": "r²SCAN+rVV10", "program": "dft", "known_error": "In our tests on 74 crystals, 83 quadrupole couplings of various elements lay typically 10% from the measured ones, and within 25% four times in five, though small ones can be far off."}, "notes": ["The gradients are for atoms at rest. Vzz is the tensor's principal value of largest size. A coupling is the size of eQVzz/h, for the isotope's tabulated quadrupole moment Q (Stone, IAEA, INDC(NDS)-0833, 2021). A site's number counts its element's sites in the structure's order.", "The remaining notes are on the crystal's structure and ground state.", "r²SCAN+rVV10 puts Cu's and Ag's filled d levels too high, so such a compound's gap is typically 0.6 to 1.1 eV too narrow, and can close."], "structure": {"cell": {"a": 4.103, "b": 13.42, "c": 14.256}, "sites": [["Ca", "8f", 0, 0.3685, 0.0605], ["La", "4c", 0, 0.1148, 0.25], ["Cu", "4c", 0, 0.8475, 0.25], ["Se", "4a", 0, 0, 0], ["Se", "4c", 0, 0.4493, 0.25], ["Se", "8f", 0, 0.2771, 0.625]], "relaxed_in": "r²SCAN+rVV10", "starting_structure": "a calculated one from the Alexandria database"}, "values": {"sites": {"Ca": {"Vzz_1e21_V_per_m2": 0.69, "asymmetry": 0.35, "isotope": "43Ca", "quadrupole_coupling_size_MHz": 0.676, "highest_NQR_line_MHz": 0.143}, "La": {"Vzz_1e21_V_per_m2": -9.22, "asymmetry": 0.58, "isotope": "139La", "quadrupole_coupling_size_MHz": 45.9, "highest_NQR_line_MHz": 9.49}, "Cu": {"Vzz_1e21_V_per_m2": 1.76, "asymmetry": 0.49, "Vzz_axis": "along a", "isotope": "63Cu", "quadrupole_coupling_size_MHz": 9.38, "highest_NQR_line_MHz": 4.88}, "Se1": {"Vzz_1e21_V_per_m2": 8.41, "asymmetry": 0.15}, "Se2": {"Vzz_1e21_V_per_m2": -12.7, "asymmetry": 0.66}, "Se3": {"Vzz_1e21_V_per_m2": 4.81, "asymmetry": 0.08}}}, "ground_state": {"method": "r²SCAN+rVV10", "program": "dft", "energy_above_hull_meV_per_atom": 37, "magnetic_order": "none"}, "notes_on_the_results": {"notes": ["By Löwdin's projections, Cu's d orbitals hold 9.81 electrons, and dxy + dx²−y² − (dxz + dyz)/2 − dz² is +0.02, with z along the axis of Vzz. These counts move charge from anions to cations, so they compare only between sites with like neighbours, and to about 0.03 electron. A positive imbalance makes Vzz more positive, but uneven p orbitals, which aren't counted, often outweigh it."]}, "run_times": {"this_property": ["r²SCAN+rVV10 single point with electric field gradients (16 atoms, 96 k-points): 40 s on 4 vCPUs (AMD EPYC).", "r²SCAN+rVV10 single point (16 atoms, 96 k-points): 57 s on 4 vCPUs (AMD EPYC).", "Together these used 6.5 vCPU-minutes."]}}